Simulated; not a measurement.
{"formula": "C17H12ClN3O5", "space_group": "P-1", "property": "orbital make-up of the electronic states", "method": {"name": "r²SCAN+rVV10, with Löwdin's projections of the states", "program": "our DFT code", "known_error": "In our tests on 61 crystals, our DFT code and VASP agreed within 0.05 eV on a centre and 1 point on a share nine times in ten, but another choice of orbitals often changes a share by 10 to 60% of itself, and typically moves a centre by 0.1 eV, or by 0.3 for an early metal's d and 0.7 for a metal's p."}, "notes": ["Our DFT code projects the states on free atoms' orbitals, made orthogonal by Löwdin's method, and our own script averages over energy, so counts and shares are approximate.", "A shell's centre is the mean energy of the middle 80% of its filled states, over all its element's atoms, and its marks are the means around their 10% and 90% points. Its count includes its share of the bonds, so a formally empty shell has one too.", "What a shell has below the lowest energy that is counted, as in the 2s bands of N, O and F, is left out, so its count can be short.", "Energies are from the valence-band top, and states are counted down to −12 eV. A shell may have gaps between its marks, so its centre is a mean and needn't be a level. Weight in a distant band can pull a mark far out, and the centre too.", "The shares of the highest filled and the lowest empty state are means over any states that are degenerate with them. Those within 0.3 eV can differ, since a flatter band nearby can outweigh that state.", "The rest of the states lies in shells that aren't named, such as most elements' outer s, or in no orbital, as between the atoms.", "The remaining notes are on the crystal's structure and ground state.", "In a crystal of molecules, the gap in r²SCAN+rVV10 was typically 35 to 45% narrower than by G₀W₀ in our tests."], "caution": "The crystal's structure or ground state is in some doubt; see the notes after the results.", "values": {"filled_shells": {"C 2p": {"electrons_per_atom": 2.6, "centre_eV": -5.11, "lower_mark_eV": -9.5, "upper_mark_eV": -1.1}, "H 1s": {"electrons_per_atom": 0.6, "centre_eV": -5.86, "lower_mark_eV": -9.6, "upper_mark_eV": -3.1}, "O 2p": {"electrons_per_atom": 4.4, "centre_eV": -4.16, "lower_mark_eV": -8.7, "upper_mark_eV": -1.2}, "N 2p": {"electrons_per_atom": 3.0, "centre_eV": -5.54, "lower_mark_eV": -9.6, "upper_mark_eV": -1.7}, "Cl 3p": {"electrons_per_atom": 5.1, "centre_eV": -3.07, "lower_mark_eV": -6.3, "upper_mark_eV": -1.3}}, "shares_within_0.3_eV_of_the_valence_band_top_percent": {"C 2p": 70, "N 2p": 13, "O 2p": 12, "Cl 3p": 4, "the rest": 1}, "shares_within_0.3_eV_of_the_conduction_band_bottom_percent": {"O 2p": 38, "C 2p": 34, "N 2p": 25, "the rest": 3}, "shares_of_the_highest_filled_state_percent": {"C 2p": 73, "N 2p": 16, "O 2p": 8, "Cl 3p": 2, "the rest": 1}, "shares_of_the_lowest_empty_state_percent": {"O 2p": 42, "C 2p": 29, "N 2p": 26, "the rest": 3}}, "structure": {"cell": {"a": 8.184, "b": 9.746, "c": 10.885, "alpha": 99.61, "beta": 109, "gamma": 102.38}, "sites": [["C", "2i", 0.0142, 0.0745, 0.2905], ["C", "2i", 0.0859, 0.0953, 0.1912], ["C", "2i", 0.1126, 0.1374, 0.4232], ["C", "2i", 0.1816, 1.0031, 0.7463], ["C", "2i", 0.1704, 0.6993, 0.9359], ["C", "2i", 0.243, 0.77, 0.0715], ["C", "2i", 0.2821, 0.7132, 0.8633], ["C", "2i", 0.2969, 0.2269, 0.4866], ["C", "2i", 0.3383, 0.4631, 0.0987], ["C", "2i", 0.3538, 0.5765, 0.3917], ["C", "2i", 0.3476, 0.3365, 0.6054], ["C", "2i", 0.3935, 0.6921, 0.5012], ["C", "2i", 0.423, 0.8496, 0.1379], ["C", "2i", 0.434, 0.2124, 0.4389], ["C", "2i", 0.4652, 0.1401, 0.9362], ["C", "2i", 0.4822, 0.5655, 0.3334], ["C", "2i", 0.4618, 0.7937, 0.9256], ["H", "2i", 0.0342, 0.1222, 0.4857], ["H", "2i", 0.0324, 0.6316, 0.8896], ["H", "2i", 0.2071, 0.3944, 0.2792], ["H", "2i", 0.216, 0.0662, 0.9449], ["H", "2i", 0.2213, 0.4985, 0.1012], ["H", "2i", 0.2273, 0.659, 0.757], ["H", "2i", 0.294, 0.3562, 0.0301], ["H", "2i", 0.2894, 0.7042, 0.5397], ["H", "2i", 0.4242, 0.5418, 0.0691], ["H", "2i", 0.4049, 0.1229, 0.3538], ["H", "2i", 0.4521, 0.1967, 0.1316], ["H", "2i", 0.4767, 0.8985, 0.2444], ["O", "2i", 0.0705, 0.365, 0.592], ["O", "2i", 0.1954, 0.4724, 0.3414], ["O", "2i", 0.2562, 0.3579, 0.784], ["O", "2i", 0.2432, 1.0044, 0.6577], ["O", "2i", 0.4402, 0.448, 0.2299], ["N", "2i", 0.1436, 0.1173, 0.11], ["N", "2i", 0.2145, 0.3547, 0.6647], ["N", "2i", 0.2803, 0.0664, 0.8789], ["Cl", "2i", 0.1063, 0.7485, 0.1644]], "relaxed_in": "r²SCAN+rVV10", "starting_structure": "a measured one from the Crystallography Open Database"}, "ground_state": {"method": "r²SCAN+rVV10", "program": "our DFT code", "energy_above_hull_meV_per_atom": 397, "magnetic_order": "none"}, "notes_on_the_results": {"notes": ["The remaining notes are on the crystal's structure and ground state.", "The crystal's relaxation moved far from the starting structure."]}, "run_times": {"this_property": ["Our DFT code, r²SCAN+rVV10 single point with density of states (76 atoms, 36 k-points, 288-point k-mesh for the density of states): 5.3 min on 16 vCPUs (Intel Xeon)."]}}